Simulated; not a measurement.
{"formula": "Bi3Mn4O12(NO3)", "space_group": "P312", "property": "band gap", "method": {"name": "HSE06, without phonons or spin–orbit coupling, but for the values that name the coupling", "program": "dft", "known_error": "In our tests on 44 magnetic insulators of 3d metals, HSE06 missed the measured gap, mostly an edge of absorption, by 0.7 eV on average, and was usually too wide."}, "notes": ["Whether the gap is direct is judged in the zone of the magnetic cell, which is twice as large as the crystal's primitive cell and folds its bands.", "That is with the moments along c, and is only an estimate, since a magnet's band edges may be other states in the two methods.", "The remaining notes are on the crystal's structure and ground state.", "r²SCAN+U+rVV10 can choose the wrong magnetic order, or give one to a crystal that really has none."], "caution": "The crystal's structure or ground state is in some doubt; see the notes after the results.", "structure": {"cell": {"a": 4.961, "c": 13.038}, "sites": [["Bi", "1a", 0, 0, 0], ["Bi", "2g", 0, 0, 0.3565], ["Mn", "2h", "1/3", "2/3", 0.1862], ["Mn", "2i", "2/3", "1/3", 0.1866], ["N", "1d", "1/3", "2/3", 0.5], ["O", "3k", 0.4792, 0.5208, 0.5], ["O", "6l", 0.0008, 0.3634, 0.7297], ["O", "6l", 0.3763, 0.0003, 0.1093]], "relaxed_in": "r²SCAN+U+rVV10 (U = 1.7 eV on Mn)", "starting_structure": "a calculated one from the Materials Project"}, "values": {"band_gap_eV": 2.37, "gap_type": "direct", "least_direct_gap_eV": 2.37, "band_gap_with_spin_orbit_eV": 2.25, "sizes_of_the_largest_moments_within_atomic_spheres_μB": {"Mn": 2.57}}, "measured": ["Measured on Bi3Mn4O12(NO3) (phase not stated): ordered moment 1.8 μB (for Mn, 3 K, field-induced antiferromagnetic order at 10 T; no long-range order in zero field, neutron powder diffraction)."], "ground_state": {"method": "r²SCAN+U+rVV10", "program": "dft", "energy_above_hull_meV_per_atom": 0, "band_gap_eV": 1.58, "band_gap_with_spin_orbit_eV": 1.46, "magnetic_order": "antiferromagnetic"}, "notes_on_the_results": {"notes": ["The gap with spin–orbit coupling is HSE06's, less the 0.12 eV that the coupling takes from the gap in r²SCAN+U+rVV10 on this structure.", "The remaining notes are on the crystal's structure and ground state.", "The crystal's relaxation began in space group P3 with 23 atoms in the primitive cell, and ended within 0.03 Å of the higher symmetry of space group P312.", "The ground state's band edges weren't searched for again with spin–orbit coupling, so its gap with that may be too wide."]}, "run_times": {"this_property": ["HSE06 single point with band energies (46 atoms, 20 k-points, bands at 1 k-point, spin-polarised): 2.0 min on 32 vCPUs (AMD EPYC)."]}}